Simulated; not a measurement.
{"formula": "CsScAmSe5", "space_group": "Cmcm", "property": "electric field gradients and quadrupole couplings", "method": {"name": "r²SCAN+rVV10", "program": "dft", "known_error": "In our tests on 74 crystals, none a known magnet or with a U, 83 quadrupole couplings lay typically 10% from the measured ones, but small ones can be far off, and in four salts with nearly degenerate d orbitals Fe's Mössbauer splittings were mostly 1.6 to 3 times too large."}, "notes": ["The gradients are for atoms at rest. Vzz is the tensor's principal value of largest size. A coupling is the size of eQVzz/h, for the isotope's tabulated quadrupole moment Q (Stone, IAEA, INDC(NDS)-0833, 2021). A site's number counts its element's sites in the structure's order.", "Spin–orbit coupling is left out, which can move the gradients at and beside Am. In our tests it moved some heavy elements' by next to nothing, and Bi's in Bi₂Se₃ by over half.", "The gradients are those of the magnetic state, whose order, uneven filling of the orbitals or slight distortion can give a site a gradient or an asymmetry that the structure's symmetry forbids. Where it makes a site's atoms differ, the largest is given. An NQR line leaves out the hyperfine field of that order, which would split it.", "The remaining notes are on the crystal's structure and ground state.", "Nearly all the compounds of Am from which the hull is built are copies of like elements' compounds, so a missing competing phase is likelier than usual.", "A partly filled 5f shell has several states in r²SCAN, and a calculation can end in one that is up to 0.1 eV per atom above the lowest, with another gap and another ranking of the magnetic orders. In our tests against measurement, r²SCAN bound trivalent americium too weakly, by about 0.8 eV for each Am atom, and tetravalent by 0.4. So it can make americium divalent where it really isn't.", "The ground state's moments on americium are the spins alone, without the orbital moments that spin–orbit coupling brings. In trivalent americium, the usual kind, the orbital moment cancels the spin, so americium may really have no moment.", "r²SCAN puts the filled 5f levels of americium too high and the empty ones too low, which can close a gap.", "r²SCAN+rVV10 can give a metal moments that are too large, or that the real one lacks, and can choose the wrong order."], "caution": "Some of these results are doubtful; see the notes after them.", "values": {"sites": {"Cs": {"Vzz_1e21_V_per_m2": 5.86, "asymmetry": 0.31, "isotope": "133Cs", "quadrupole_coupling_size_MHz": 0.486, "highest_NQR_line_MHz": 0.103}, "Sc": {"Vzz_1e21_V_per_m2": 1.01, "asymmetry": 0.6, "Vzz_axis": "at 27° to its shortest bond (to Se)", "isotope": "45Sc", "quadrupole_coupling_size_MHz": 5.35, "highest_NQR_line_MHz": 1.1}, "Am": {"Vzz_1e21_V_per_m2": null}, "Se1": {"Vzz_1e21_V_per_m2": 2.88, "asymmetry": 0.81}, "Se2": {"Vzz_1e21_V_per_m2": 47.2, "asymmetry": 0.06}, "Se3": {"Vzz_1e21_V_per_m2": -7.87, "asymmetry": 0.7}}}, "structure": {"cell": {"a": 4.019, "b": 21.352, "c": 10.677}, "sites": [["Cs", "4c", 0, 0.1624, 0.25], ["Sc", "4a", 0, 0, 0], ["Am", "4c", 0, 0.3884, 0.25], ["Se", "4c", 0, 0.9879, 0.25], ["Se", "8f", 0, 0.1998, 0.6408], ["Se", "8f", 0, 0.4141, 0.516]], "relaxed_in": "r²SCAN+rVV10", "starting_structure": "a guess, made by putting other elements into another crystal's structure, with its cell estimated from like compounds, by learned potentials and a fit to DFT's volumes"}, "ground_state": {"method": "r²SCAN+rVV10", "program": "dft", "energy_above_hull_meV_per_atom": 44, "magnetic_order": "antiferromagnetic", "kind_of_order_is_decided_in_this_method": false}, "notes_on_the_results": {"notes": ["In 10²¹ V/m², Vzz comes out as −6.2 (asymmetry 0.81) at Am. That isn't given as a value, since the f shell may be partly filled, and this calculation can't be relied on for which of its orbitals are filled.", "At Cs, Se1, Se2 and Se3, a coarser mesh of k-points may change the gradient by up to a quarter, or by 0.04 × 10²¹ V/m² where it is small.", "Where the asymmetry is near 1, Vzz's sign and axis say little.", "The remaining notes are on the crystal's structure and ground state.", "The magnetic order is undecided, since the lowest states are too close to rank with confidence.", "Spin–orbit coupling takes the ground state's density of states at the Fermi level from 0.33 to 0.46 per eV per atom."]}, "run_times": {"this_property": ["r²SCAN+rVV10 single point with electric field gradients, 2 runs (32 atoms, spin-polarised): 73 s (112 k-points) and 2.9 min (72 k-points) on 16 vCPUs."]}}